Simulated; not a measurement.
{"formula": "As2Se3", "space_group": "C2/m", "property": "a dopant's or impurity's charge states, levels and formation energy", "of": {"defect": "Ge on Se's site", "site": ["Se", "4i", 0.2728, 0, 0.3345]}, "series": ["Guests on Se's site in As2Se3 (C2/m)", "Ge on Se's site in different crystals"], "results": {"r²SCAN+rVV10": {"method": {"name": "r²SCAN+rVV10 supercell at one k-point, searched from several starting structures in PBEsol, corrected for its size, and set against HSE06's band edges, with the energies of the states that are stable or nearly so from a larger supercell of 100 atoms at four k-points", "program": "VASP 6.6.1 for the supercells and the alignment of the band edges, and our DFT code for the host's permittivities, gap in HSE06 and competing phases, with our own scripts for the search, the relaxations and the size correction", "known_error": "As it's run here, against 16 measured levels of s and p elements on a site (12 in Si or Ge), this method was 0.09 eV off on average, or 7% of the gap (34% at worst), where guessing mid-gap is 31% off. That passed our mark. It gave no value for 2 more. For impurities of all sorts it missed our pass mark in Ge, since it lacked over a fifth of the levels and it often mistook the change from one guest to another: 29 levels were 24% of the gap off on average, and mostly too high. The tests of the method as it's run here weren't blind: the calculation, and our rules for which values count, were refined after results on those cases had been seen, though nothing was fitted to them. Formation energies were checked only for 8 interstitial 3d metals in Si, and were 0.43 eV (16%) from measured ones on average, and mostly too low.", "formation_energies": "They are VASP's, all shifted by under 0.01 eV, which is our DFT code's difference from it on single points at a charge of −2, each with its own elements. That is because VASP's PAW files here are lighter."}, "values": {"host_band_gap_in_HSE06_eV": 1.06, "stable_charges": [0, -2], "further_charges_may_be_stable": true, "transition_levels": [{"charges": "0/-2", "above_valence_band_eV": 0.49, "below_conduction_band_eV": 0.57}], "formation_energy_with_fermi_level_at_valence_band_top_eV": {"0": 1.66, "-1": 2.44, "-2": 2.65}, "formation_energy_with_fermi_level_in_mid_gap_eV": 1.59, "growth_for_these_energies": {"favours_the_defect": "most", "chemical_potentials_from_elements_at_0_K_eV": {"Ge": -0.49, "Se": -0.2}, "in_equilibrium_with": ["elemental As", "solid GeSe₂ from the Materials Project"]}}, "bader_charges": {"method": "Bader's partition of r²SCAN+rVV10's density in our DFT code, on VASP's structures and spins, in units of e. They are usually much smaller than formal charges.", "by_the_cell's_charge": {"0": {"guest": 0.38, "atom_that_it_replaces": -0.42, "nearest_neighbours": [{"element": "As", "count": 3, "mean_charge": 0.37, "in_the_perfect_crystal": 0.58}, {"element": "Se", "count": 1, "mean_charge": -0.48, "in_the_perfect_crystal": -0.42}]}, "−2": {"guest": 0.16, "atom_that_it_replaces": -0.42, "nearest_neighbours": [{"element": "As", "count": 5, "mean_charge": 0.38, "in_the_perfect_crystal": 0.58}]}}}, "second_code": {"method": "Our DFT code repeated the stable states in r²SCAN+rVV10 as single points on VASP's structures and spins, with its own PAW files and its own energies of the elements. It then searched each for a lower electronic state, with the spin free and the atoms held. The structures, the band edges, any change in a larger supercell and any hydrogen-like estimate are taken from the first calculation, so those aren't checked.", "levels_above_valence_band": {"(0/−2)": {"VASP_eV": 0.49, "dft_eV": 0.5, "difference_as_percent_of_the_gap": 0.7}}, "formation_energy_from_the_elements_in_mid_gap": {"VASP_eV": 1.3, "dft_eV": 1.3, "difference_as_percent": 0.1}, "search_by_charge": {"0": "It found no state more than 0.05 eV lower.", "−2": "It found no state more than 0.05 eV lower."}}}, "HSE06": {"method": {"name": "HSE06 supercell at one k-point, with the atoms relaxed from where r²SCAN+rVV10 left them after a search in PBEsol, and also from where the other hybrid did, and corrected for its size, with r²SCAN+rVV10's changes of energy in a larger supercell of 100 atoms at four k-points", "program": "Our DFT code, after the semilocal runs in VASP 6.6.1, with our own scripts for the search, the relaxations and the size correction", "known_error": "As it's run here, against 18 measured levels of s and p elements on a site (13 in Si or Ge), this method was 0.08 eV off on average, or 9% of the gap (36% at worst), and mostly too high, where guessing mid-gap is 32% off. That passed our mark. For impurities of all sorts it missed our pass mark in Ge, since it lacked over a fifth of the levels and it often mistook the change from one guest to another: 30 levels were 24% of the gap off on average, and mostly too high. The tests of the method as it's run here weren't blind: the calculation, and our rules for which values count, were refined after results on those cases had been seen, though nothing was fitted to them."}, "values": {"host_band_gap_eV": 1.02, "stable_charges": [0, -2], "further_charges_may_be_stable": true, "transition_levels": [{"charges": "0/-2", "above_valence_band_eV": 0.61, "below_conduction_band_eV": 0.42}]}}, "DD-RSH-CAM": {"method": {"name": "DD-RSH-CAM supercell at one k-point, with the atoms relaxed from where r²SCAN+rVV10 left them after a search in PBEsol, and also from where the other hybrid did, and corrected for its size, with r²SCAN+rVV10's changes of energy in a larger supercell of 100 atoms at four k-points", "program": "Our DFT code, after the semilocal runs in VASP 6.6.1, with our own scripts for the search, the relaxations and the size correction", "known_error": "As it's run here, against 16 measured levels of s and p elements on a site (13 in Si or Ge), this method was 0.10 eV off on average, or 10% of the gap (42% at worst), and mostly too high, where guessing mid-gap is 31% off. That passed our mark. It gave no value for 2 more. For impurities of all sorts it missed our pass mark in Ge, since it lacked over a fifth of the levels and it often mistook the change from one guest to another: 30 levels were 23% of the gap off on average, and mostly too high. The tests of the method as it's run here weren't blind: the calculation, and our rules for which values count, were refined after results on those cases had been seen, though nothing was fitted to them."}, "values": {"host_band_gap_eV": 0.94, "stable_charges": [0, -2], "further_charges_may_be_stable": true, "transition_levels": [{"charges": "0/-2", "above_valence_band_eV": 0.55, "below_conduction_band_eV": 0.39}]}}}, "formation_energy_from_the_elements_in_mid_gap": {"about": "The guest comes from its element at 0 K, and any atom that it replaces returns to its own, so no compound limits their chemical potentials. The Fermi level is in the middle of HSE06's gap, and each method has its own lowest charge there. The elements have r²SCAN's structures and magnetic orders in each method, but for weak moments and moves worth under 0.05 eV, and any change that r²SCAN found in a larger supercell is added in each. Unless it's noted otherwise, the r²SCAN and rev-vdW-DF2 values are VASP's, shifted by our DFT code's difference from it on single points in r²SCAN. The HSE06 value comes from the same code and supercells as its levels, with no dispersion forces. The rev-vdW-DF2 value comes from single points in VASP on r²SCAN's structures and spins, at each charge within 0.5 eV of the lowest in r²SCAN. HSE06's and rev-vdW-DF2's formation energies haven't been checked against measurements. The charge in mid-gap is −2 in r²SCAN+rVV10, 0 in HSE06, −2 in rev-vdW-DF2.", "r²SCAN+rVV10": {"program": "VASP, shifted towards our DFT code", "charge": -2, "energy_eV": 1.3}, "HSE06": {"program": "our DFT code", "charge": 0, "energy_eV": 1.15, "by_charge_with_fermi_level_at_valence_band_top_eV": {"0": 1.15, "−2": 2.36}}, "rev-vdW-DF2": {"program": "VASP, shifted towards our DFT code", "charge": -2, "energy_eV": 1.38}, "agreement": {"on_the_sign": "they agree", "spread_eV": 0.23, "spread_as_percent_of_the_mean_size": 18}}, "explaining_quantities": {"about": "These are for the first supercell, and the charges that came out stable, except those whose energy is only an estimate. Each functional relaxes from the last one's structure, and stops once it's predicted to gain under 8 meV more (16 in r²SCAN, after its first step), so distances may be a few hundredths of an Å off its own minimum, or still the last one's. One k-point can split bonds that should be equal, by as much as 6% for a soft centre in a narrow gap, and so a splitting of that size doesn't show a real distortion. A guest's move off its site may be false too. Orbitals are Kohn–Sham ones at the supercell's one k-point, which misses the band edges, and count from that functional's own valence-band top with no correction for the cell's charge, so they aren't transition levels. The nearest atoms needn't all be bonded.", "host_band_edges_on_r²SCAN+rVV10's_structure_with_the_mean_potentials_aligned": {"r²SCAN+rVV10": {"valence_band_top_eV": 0.0, "conduction_band_bottom_eV": 0.74}, "HSE06": {"conduction_band_bottom_eV": 0.91}}, "host_static_permittivity_in_r²SCAN_principal_values": [13.2, 77.5, 100.7], "r²SCAN+rVV10": {"moments_and_shares": "within VASP's atomic spheres", "nearest_atoms_of_the_replaced_atom_Å": {"As": [2.4, 2.76, 2.76]}, "by_charge": {"0": {"nearest_atoms_Å": {"As": [2.51, 2.6, 2.7], "Se": [2.52]}, "guest_off_its_site_Å": 0.7, "largest_move_of_a_host_atom_Å": 0.62, "the_cell's_moment_μB": 0, "highest_filled_orbital": {"eV": 0.02, "percent_on_the_guest": 7}, "lowest_empty_orbital": {"eV": 1.02, "percent_on_the_guest": 3}}, "-2": {"nearest_atoms_Å": {"As": [2.53, 2.55, 2.56, 2.73, 2.81]}, "largest_move_of_a_host_atom_Å": 0.4, "the_cell's_moment_μB": 0, "highest_filled_orbital": {"eV": 0.11, "percent_on_the_guest": 11}, "lowest_empty_orbital": {"eV": 1.05, "percent_on_the_guest": 1}}}}, "HSE06": {"moments_and_shares": "Hirshfeld's and Voronoi's, in our DFT code", "nearest_atoms_of_the_replaced_atom_Å": {"As": [2.38, 2.76, 2.76]}, "by_charge": {"0": {"nearest_atoms_Å": {"As": [2.49, 2.57, 2.68], "Se": [2.49]}, "guest_off_its_site_Å": 0.73, "largest_move_of_a_host_atom_Å": 0.71, "the_cell's_moment_μB": 0, "highest_filled_orbital": {"eV": -0.05, "percent_on_the_guest": 7}, "lowest_empty_orbital": {"eV": 1.39, "percent_on_the_guest": 3}}, "-2": {"nearest_atoms_Å": {"As": [2.49, 2.53, 2.54, 2.55, 3.11]}, "guest_off_its_site_Å": 0.14, "largest_move_of_a_host_atom_Å": 0.6, "the_cell's_moment_μB": 0, "highest_filled_orbital": {"eV": 0.08, "percent_on_the_guest": 10}, "lowest_empty_orbital": {"eV": 1.5, "percent_on_the_guest": 1}}}}, "DD-RSH-CAM": {"moments_and_shares": "Hirshfeld's and Voronoi's, in our DFT code", "nearest_atoms_of_the_replaced_atom_Å": {"As": [2.39, 2.76, 2.76]}, "by_charge": {"0": {"nearest_atoms_Å": {"As": [2.52, 2.57, 2.71, 3.12], "Se": [2.52]}, "guest_off_its_site_Å": 0.69, "largest_move_of_a_host_atom_Å": 0.64, "the_cell's_moment_μB": 0, "highest_filled_orbital": {"eV": -0.01, "percent_on_the_guest": 8}, "lowest_empty_orbital": {"eV": 1.29, "percent_on_the_guest": 4}}, "-2": {"nearest_atoms_Å": {"As": [2.53, 2.57, 2.57, 2.74, 2.84]}, "guest_off_its_site_Å": 0.18, "largest_move_of_a_host_atom_Å": 0.36, "the_cell's_moment_μB": 0, "highest_filled_orbital": {"eV": 0.13, "percent_on_the_guest": 12}, "lowest_empty_orbital": {"eV": 1.33, "percent_on_the_guest": 1}}}}}, "structure": {"host": {"relaxed_in": "r²SCAN+rVV10", "relaxed_by": "our DFT code", "cell": {"a": 13.681, "b": 3.733, "c": 9.505, "beta": 94.74}, "sites": [["As", "4i", 0.1153, 0, 0.4327], ["As", "4i", 0.2954, 0, 0.8623], ["Se", "4i", 0.131, 0, 0.966], ["Se", "4i", 0.2728, 0, 0.3345], ["Se", "4i", 0.4666, 0, 0.7111]], "starting_structure": "a measured one from the Crystallography Open Database"}, "defect_in_r²SCAN+rVV10": {"supercell_vectors_Å": [[-0.808, 0.0, 9.471], [6.841, -9.333, 0.016], [6.841, 9.333, 0.016]], "the_16_nearest_atoms_from_the_guest_by_charge_Å": {"0": [["As", -2.44, 0.44, 0.39], ["Se", -0.37, -1.47, 2.01], ["As", 1.48, 1.73, 1.27], ["As", -0.35, -1.52, -2.21], ["As", 2.03, -1.77, 1.62], ["Se", -0.48, 2.13, 2.6], ["As", -0.49, 2.22, -2.62], ["Se", -3.02, -1.51, -1.0], ["Se", 0.22, -3.5, -0.67], ["Se", -2.99, 2.22, -1.18], ["Se", 2.73, 0.21, 2.82], ["As", -2.0, -3.38, 0.35], ["Se", 0.3, 3.93, -0.49], ["Se", 3.91, 0.31, -0.96], ["Se", 1.88, -1.58, -3.24], ["Se", -1.27, 0.32, -4.11]], "-2": [["As", -2.36, 0.0, 0.92], ["As", -0.58, -1.76, -1.76], ["As", -0.58, 1.76, -1.77], ["As", 1.16, -1.68, 1.81], ["As", 1.17, 1.76, 1.86], ["Se", -0.97, -1.83, 2.91], ["Se", -0.97, 1.84, 2.93], ["Se", 3.55, 0.0, -0.61], ["Se", -3.22, 1.84, -0.57], ["Se", -3.23, -1.85, -0.56], ["Se", -0.03, 3.77, -0.16], ["Se", -0.03, -3.78, -0.16], ["Se", 1.57, 1.86, -2.98], ["Se", 1.57, -1.87, -2.99], ["Se", -1.6, 0.0, -3.54], ["Se", 2.28, 0.01, 3.18]]}}}, "notes": {"on all the methods": ["Charges from 0 to −2 were calculated, in a supercell of 50 atoms whose images lie 9.5 Å apart. There, at one mean-value k-point, away from Γ, VASP relaxed 132 defect structures with PBEsol, and then, with r²SCAN+rVV10, the best at each charge that the defect held. A relaxation stops, often at its first step in the second functional, once it is predicted to gain under 4 meV more in the first or 8 meV in the second (16 after its first step), and that gain is counted. One that runs out of steps may have up to 50 meV left. The size correction (after Kumagai and Oba) uses a static permittivity of 13 to 101 by axis. Of the structures in PBEsol, 20 began from random distortions on the reported site, at charges of 0, −1 and −2. Where PBEsol left other forms near the best there, the lowest few were relaxed in r²SCAN+rVV10 too. Last, four in PBEsol began from the best structure of a nearby charge. That stage found no clearly lower state that is counted. Since the first supercell's size can decide between close structures, two more of them, at a charge of 0, were relaxed in r²SCAN+rVV10 in a larger one too. No clearly lower state came of that. Each of three sites of Se had its own search through the charges. The numbers here are for the site Se2, on which the defect costs least in r²SCAN+rVV10, to within 0.05 eV, at a charge of 0.", "No run was made at a positive charge, since the search stops where PBEsol shows no level of the defect's own for more holes, so such a state isn't ruled out.", "The levels on the other sites are only for information, and are from r²SCAN+rVV10's energies in the first supercell, counted from HSE06's valence-band top. On Se3 it costs 0.07 eV less in mid-gap, and has (+4/−2) at 0.40 eV. On Se1 it costs 0.37 eV more in mid-gap, and has (+4/0) unsettled at 0.39 eV; (0/−2) at 0.64 eV, though that isn't settled. On Se1 the levels aren't settled, since at a charge of +2 a rearrangement reached the far half of the cell. Started from the same rearrangement, the perfect supercell gains nothing that matters in PBEsol, so the rearrangement is the defect's own, and reaches too far for this cell. So a lower state on another site may have been missed.", "Only the nearest neighbours are listed, so longer bonds may be left out.", "An element's sites are numbered in the order in which the structure lists them.", "Every value leaves out spin–orbit coupling, which in r²SCAN+rVV10 hardly changes the host's gap.", "The host was relaxed with its symmetry kept. On a coarser k-mesh that both codes took, VASP's gap with the supercell's PAW files differs from our DFT code's in HSE06 by −0.013 eV (−1.2%), and in DD-RSH-CAM by +0.009 eV (+0.9%).", "DD-RSH-CAM's share of exact exchange comes from the electronic permittivity in r²SCAN, and wasn't made self-consistent. Fitted to the screening in the random-phase approximation on r²SCAN's bands, its inverse range is 1.22 Å⁻¹.", "The search can still miss a lower structure. In 91 settled defects of a random sample, twelve further random starting structures at each charge that they held lowered the least energy at some Fermi level by over 0.1 eV in 11, in r²SCAN's first supercell. The median of those falls was 0.4 eV (17% of the gap), and the largest 1.9 eV. Counting unstable charges too, 27 of 424 states fell by over 0.1 eV. This record's values include no such further random structures.", "To scale any error here, 0.1 eV is 9.4% of this crystal's gap in HSE06. The tests and other runs of ours that the methods' notes cite mostly used earlier builds of the programs."], "on r²SCAN+rVV10": ["Aligned by the mean electrostatic potential, HSE06's valence-band top lies 0.15 eV below r²SCAN+rVV10's, and its conduction-band bottom 0.17 eV above r²SCAN+rVV10's, whose gap is 0.74 eV with the supercell's settings. Unless it is said below, a deep level stays put while those edges move, so its depth changes by that edge's shift.", "With r²SCAN+rVV10, VASP also relaxed the states that are stable or nearly so in a larger supercell, of 100 atoms whose images lie 13.7 Å apart, and corrected them likewise. That changed their energies by +0.25 eV at 0, +0.13 eV at −1 and +0.03 eV at −2. In that cell they and the perfect crystal were last relaxed with four k-points in place of one, which by itself changed their energies by up to 0.03 eV, except that a state with a trapped or a widely spread carrier kept one, and takes that change from a state without it. The results include those changes, while the structures and the relaxation that follows a capture are the first cell's. Any other charge takes the change of the nearest one that was repeated. Counting from the valence-band top, the first cell alone gave (0/−2) at 0.60 eV. A still larger cell might move (0/−2) and the formation energy by up to as much again, either way.", "The level (0/−2) takes more than one electron at once (negative U), and there the charge −1 lies 0.29 eV higher.", "At a charge of −2, it has 5 As at 2.53 to 2.81 Å, where Se had 3 As at 2.42 to 2.75 Å. At a charge of 0, it has 3 As at 2.51 to 2.70 Å and 1 Se at 2.52 Å, where Se had 3 As at 2.42 to 2.75 Å (of which 1 As is now 3.47 Å away), and lies 0.7 Å off the site.", "The following capture's numbers are only for information, and aren't settled, since a carrier has a wide orbital, which so small a cell confines. At a charge of −1 the defect can capture a hole from the valence-band top, which frees 0.79 eV. Its luminescence isn't settled, since with the atoms held the charge of 0 didn't stay on the defect. The atoms then move, by 13.5 amu^½ Å in mass-weighted distance. Any error in HSE06's gap passes into these energies. This capture is at the level (0/−1), 0.79 eV above the valence-band top and 0.27 eV below the conduction-band bottom. That isn't among the levels above, since the state at a charge of −1 misses being stable by 0.29 eV where it comes nearest. In that state, with one unpaired electron and 31% of the atoms' spin on one Ge and one Se, it has 5 As at 2.53 to 2.74 Å, where Se had 3 As at 2.42 to 2.75 Å.", "The chemical potentials rest on energies at 0 K in r²SCAN+rVV10, by our DFT code, of the elements, the host and any competing phases, each relaxed within its symmetry and searched for lower magnetic states in small cells. Those phases were picked from lists of known and predicted crystals by earlier calculations and learned potentials' estimates, so one may have been missed. Unmeasured cells that seem to be only the host with a little of the guest weren't counted.", "By these energies, which may misrank them, this crystal lies at least 14 meV per atom above another form of its formula. Competing phases that are at least four fifths that formula were raised by as much for that part of their atoms, or that difference would count many times over."], "on HSE06": ["Our DFT code then relaxed the perfect cell and four of the defect's structures in HSE06, on the same lattice but without dispersion forces. The perfect cell's atoms moved by up to 0.03 Å, which gained 0.09 eV, and the defect's structures were given the same moves beforehand. The valence-band top and the gap of 1.02 eV are HSE06's by our DFT code for the crystal's own cell, whose atoms were relaxed likewise, but on a k-mesh and with its symmetry kept. That narrowed the gap by 0.04 eV.", "At each structure's end our DFT code searched for a lower electronic state, with the net spin free. The atoms were held in that search, so it can miss a state that is lower only once they have moved. For the states that count it found none more than 0.03 eV lower.", "At a charge of −2 the defect was also relaxed from the structure and spin that it has in DD-RSH-CAM, which gave no clearly lower state that it holds tightly.", "With r²SCAN+rVV10, VASP also relaxed the states that are stable or nearly so in a larger supercell, of 100 atoms whose images lie 13.7 Å apart, and corrected them likewise. That changed their energies by +0.25 eV at 0, +0.13 eV at −1 and +0.03 eV at −2. In that cell they and the perfect crystal were last relaxed with four k-points in place of one, which by itself changed their energies by up to 0.03 eV, except that a state with a trapped or a widely spread carrier kept one, and takes that change from a state without it. HSE06 wasn't run in that cell, and its energies at those charges are given the same changes. A still larger cell might move a level by up to as much again, either way. Any other charge takes the change of the nearest one that was repeated.", "As the Fermi level rises through the gap, the defect's charge goes from 0 to −2. (0/−2) lies 0.61 eV above the valence-band top and 0.42 eV below the conduction-band bottom. It takes more than one electron at once (negative U), and there the charge −1 lies 0.36 eV higher. No positive state was found to be stable in the gap.", "Counting from the valence-band top, the study from r²SCAN+rVV10's energies, in HSE06's gap of 1.06 eV on r²SCAN's structure, has (0/−2) at 0.50 eV.", "At a charge of −2, it has 4 As at 2.49 to 2.55 Å, where Se had 3 As at 2.40 to 2.75 Å. At a charge of 0, it has 3 As at 2.49 to 2.68 Å and 1 Se at 2.49 Å, where Se had 3 As at 2.40 to 2.75 Å (of which 1 As is now 3.50 Å away), and lies 0.7 Å off the site, and one As atom has moved 0.7 Å towards the defect's site.", "The defect's own relaxation in HSE06 gained 0.07 eV at 0, 0.02 eV at −1 and 0.13 eV at −2.", "The following capture's numbers are only for information, and aren't settled, since one of its two states isn't counted as stable. At a charge of −1 the defect can capture an electron from the conduction-band bottom, which frees 0.78 eV. The atoms then move, by 9.5 amu^½ Å in mass-weighted distance, and give 0.33 eV to phonons, so the emission peaks at 0.44 eV. By the forces that set off that motion, the phonons' mean energy is 13 meV, and so the Huang–Rhys factor is 25. That makes the band 0.16 eV wide at half its height in the cold, and 0.31 eV at 300 K. The two states' parabolas cross 0.15 eV up, which is the classical barrier to capture without light. Any error in HSE06's gap passes into these energies. This capture is at the level (−1/−2), 0.24 eV above the valence-band top and 0.78 eV below the conduction-band bottom. That isn't among the levels above, since the state at a charge of −1 misses being stable by 0.36 eV where it comes nearest. In that state, with one unpaired electron, it has 5 As at 2.53 to 2.73 Å, where Se had 3 As at 2.40 to 2.75 Å."], "on DD-RSH-CAM": ["Our DFT code then relaxed the perfect cell and four of the defect's structures in DD-RSH-CAM, on the same lattice but without dispersion forces. The perfect cell's atoms moved by up to 0.02 Å, which gained 0.05 eV, and the defect's structures were given the same moves beforehand. The valence-band top and the gap of 0.94 eV are DD-RSH-CAM's by our DFT code for the crystal's own cell, whose atoms were relaxed likewise, but on a k-mesh and with its symmetry kept. That narrowed the gap by 0.02 eV. DD-RSH-CAM's share of exact exchange falls from 100% at short range to 6% at long range, which is the inverse of the crystal's electronic permittivity, and is half way between at 0.4 Å.", "At each structure's end our DFT code searched for a lower electronic state, with the net spin free. The atoms were held in that search, so it can miss a state that is lower only once they have moved. For the states that count it found none more than 0.03 eV lower.", "At a charge of −2 the defect was also relaxed from the structure and spin that it has in HSE06, which gave no clearly lower state that it holds tightly.", "With r²SCAN+rVV10, VASP also relaxed the states that are stable or nearly so in a larger supercell, of 100 atoms whose images lie 13.7 Å apart, and corrected them likewise. That changed their energies by +0.25 eV at 0, +0.13 eV at −1 and +0.03 eV at −2. In that cell they and the perfect crystal were last relaxed with four k-points in place of one, which by itself changed their energies by up to 0.03 eV, except that a state with a trapped or a widely spread carrier kept one, and takes that change from a state without it. DD-RSH-CAM wasn't run in that cell, and its energies at those charges are given the same changes. A still larger cell might move a level by up to as much again, either way. Any other charge takes the change of the nearest one that was repeated.", "As the Fermi level rises through the gap, the defect's charge goes from 0 to −2. (0/−2) lies 0.55 eV above the valence-band top and 0.39 eV below the conduction-band bottom. It takes more than one electron at once (negative U), and there the charge −1 lies 0.23 eV higher. No positive state was found to be stable in the gap.", "Counting from the valence-band top, the study from r²SCAN+rVV10's energies, in HSE06's gap of 1.1 eV, has (0/−2) at 0.50 eV. That puts (0/−2) 0.57 eV below HSE06's conduction-band bottom.", "At a charge of −2, it has 5 As at 2.53 to 2.84 Å, where Se had 3 As at 2.41 to 2.75 Å. At a charge of 0, it has 3 As at 2.52 to 2.71 Å and 1 Se at 2.52 Å, where Se had 3 As at 2.41 to 2.75 Å (of which 1 As is now 3.46 Å away), and lies 0.7 Å off the site.", "The defect's own relaxation in DD-RSH-CAM gained 0.03 eV at 0, 0.02 eV at −1 and 0.03 eV at −2.", "The following capture's numbers are only for information, and aren't settled, since one of its two states isn't counted as stable. At a charge of −1 the defect can capture an electron from the conduction-band bottom, which frees 0.62 eV. The atoms then move, by 4.8 amu^½ Å in mass-weighted distance, and give 0.22 eV to phonons, so the emission peaks at 0.40 eV. Of that relaxation, 0.05 eV is the correction for the cell's size, mostly for the ions' polarisation beyond it. The motion and its forces are only those within the cell. By the forces that set off that motion, the phonons' mean energy is 17 meV, and so the Huang–Rhys factor is 13. That makes the band 0.14 eV wide at half its height in the cold, and 0.25 eV at 300 K. The two states' parabolas cross 0.19 eV up, which is the classical barrier to capture without light. Any error in DD-RSH-CAM's gap passes into these energies. This capture is at the level (−1/−2), 0.32 eV above the valence-band top and 0.62 eV below the conduction-band bottom. That isn't among the levels above, since the state at a charge of −1 misses being stable by 0.23 eV where it comes nearest. In that state, with one unpaired electron, it has 5 As at 2.54 to 2.73 Å, where Se had 3 As at 2.41 to 2.75 Å."]}, "run_times": ["HSE06 single point, with a search for lower states, in our DFT code, 2 runs (50 atoms): 83 to 231 s each on 8 vCPUs (AMD EPYC, Intel Xeon).", "HSE06 relaxation, with a search for lower states, in our DFT code, 6 runs (50 atoms): 121 to 1,381 s each on 8 vCPUs (AMD EPYC, Intel Xeon).", "HSE06 band edges of the host in our DFT code (10 atoms): 22 s on 16 vCPUs (AMD EPYC).", "HSE06 relaxation of the host's own cell in our DFT code (10 atoms): 69 s on 8 vCPUs (AMD EPYC).", "HSE06 band edges of the host in our DFT code (10 atoms): 39 s on 8 vCPUs (AMD EPYC).", "DD-RSH-CAM single point, with a search for lower states, in our DFT code, 2 runs (50 atoms): 127 to 186 s each on 8 vCPUs (AMD EPYC, Intel Xeon).", "DD-RSH-CAM relaxation, with a search for lower states, in our DFT code, 5 runs (50 atoms): 165 to 590 s each on 8 vCPUs (AMD EPYC, Intel Xeon).", "DD-RSH-CAM band edges of the host in our DFT code (10 atoms): 30 s on 16 vCPUs (AMD EPYC).", "DD-RSH-CAM relaxation of the host's own cell in our DFT code (10 atoms): 66 s on 8 vCPUs (AMD EPYC).", "DD-RSH-CAM band edges of the host in our DFT code (10 atoms): 181 s on 8 vCPUs (Intel Xeon).", "HSE06 single point of a reference in our DFT code, 2 runs (2 to 3 atoms): 16 to 17 s each on 8 vCPUs (AMD EPYC).", "r²SCAN+rVV10 single point, with a search for lower states, in our DFT code, 3 runs (50 atoms): 43 to 148 s each on 8 vCPUs (AMD EPYC, Intel Xeon).", "r²SCAN+rVV10 single point of a reference in our DFT code, 2 runs (2 to 3 atoms): 3 s each on 8 vCPUs (AMD EPYC)."]}